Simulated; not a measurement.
{"formula": "FeIr5", "space_group": "Cm", "property": "plasma frequency and Fermi velocity", "method": {"name": "r²SCAN", "program": "The DFT code and BoltzTraP2 26.3.1", "known_error": "In our tests on 28 metals, its plasma frequencies missed the measured ones by 13% in the median and were mostly too high, most of all in the magnets Fe and FeSn, at 1.7 and 2.6 times the measured."}, "notes": ["BoltzTraP2 interpolated the bands from 2414 irreducible k-points. The sums over the Fermi surface are at 300 K, without spin–orbit coupling. The plasma frequency is Drude's, unscreened. All electrons are taken to have one mean free path λ, which isn't calculated. Correlations that make electrons heavier are left out.", "These are the figures of the magnetic order that is given, and can change much with that order.", "The remaining notes are on the crystal's structure and ground state.", "r²SCAN puts the magnetic metals Cr, Fe and Co too low in energy beside many of their compounds, so one that has been made can seem unstable, most of all where that element is among its competing phases.", "r²SCAN can give a metal moments that are too large, or that the real one lacks, and can choose the wrong order."], "caution": "The crystal's structure or ground state is in some doubt; see the notes after the results.", "structure": {"cell": {"a": 9.837, "b": 2.72, "c": 6.476, "beta": 104.68}, "sites": [["Fe", "2a", 0, 0, 0], ["Ir", "2a", 0.0553, 0, 0.6143], ["Ir", "2a", 0.3342, 0, 0.6754], ["Ir", "2a", 0.3894, 0, 0.2767], ["Ir", "2a", 0.6658, 0, 0.3317], ["Ir", "2a", 0.7234, 0, 0.9509]], "relaxed_in": "r²SCAN", "starting_structure": "a calculated one from the Alexandria database"}, "values": {"plasma_frequency_eV": 4.29, "rms_fermi_velocity_1e5_m_per_s": 3.29, "resistivity_times_mean_free_path_1e-16_ohm_m2": 10.1, "lowest_plasma_frequency_eV": 2.83, "highest_plasma_frequency_eV": 6.11, "resistivity_times_mean_free_path_along_best_axis_1e-16_ohm_m2": 5.61, "resistivity_times_mean_free_path_along_worst_axis_1e-16_ohm_m2": 17.5}, "ground_state": {"method": "r²SCAN", "program": "dft", "energy_above_hull_meV_per_atom": 54, "magnetic_order": "antiferromagnetic"}, "notes_on_the_results": {"notes": ["The plasma frequency is 6.11 eV along b, 3.13 at 16° from the normal to the ab plane and 2.83 at 16° from a, with a root mean square of 4.29. On their own k-mesh, these sums have 0.91 states per eV and atom at the Fermi level.", "The resistivity times λ is 5.61 × 10⁻¹⁶ Ω m² along b, 15.9 at 4° from c and 17.5 at 4° from the normal to the bc plane, with a harmonic mean of 10.1.", "The remaining notes are on the crystal's structure and ground state.", "Another structure of this formula, one from Alexandria in space group Cmmm, lies 32 meV per atom below the crystal."]}, "run_times": {"this_property": ["r²SCAN single point with band energies, 13 runs (12 atoms, 576 k-points, spin-polarised): from 43 s (bands at 130 k-points) to 1.7 min (bands at 426 k-points) on 16 vCPUs (AMD EPYC), summing to 17 min.", "BoltzTraP2, band interpolation and Boltzmann transport, 4 runs (12 atoms, 32 bands): from 6 s (130 irreducible k-points) to 28 s (2,414 irreducible k-points) on 4 vCPUs (AMD EPYC), summing to 54 s.", "Together these used 4.7 vCPU-hours."]}}